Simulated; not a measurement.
{"formula": "Ba2FeWO6", "space_group": "Immm", "property": "band gap and magnetic moments under pressure", "method": {"name": "r²SCAN+U (U = 2.5 eV on Fe and 3 eV on W), from cells of slightly less and more volume with the shape and atoms relaxed, at 0 K", "program": "dft", "known_error": "In our tests of r²SCAN on nine mostly stiff crystals without moments, the gap's dE/d ln V was on average 1.0 eV from the measured one and its dE/dP 7 meV per GPa, though a soft crystal's error per GPa can be many times that, and those tests say nothing of a magnet's slopes."}, "notes": ["The slopes leave out spin–orbit coupling, which can change them.", "The remaining notes are on the crystal's structure and ground state.", "In our tests on oxides, the gap in r²SCAN with a U missed measured ones by 0.5 eV on average, and was about as often too wide as too narrow.", "r²SCAN+U can choose the wrong magnetic order, or give one to a crystal that really has none.", "With a U, an order of the d orbitals can distort a crystal far more than it really does."], "caution": "Some of these results are doubtful; see the notes after them.", "values": {"gap_slope_with_pressure_meV_per_GPa": -38.0, "gap_slope_with_log_volume_eV": 5.26, "least_direct_gap_slope_with_log_volume_eV": 5.26, "log_moment_slope_with_log_volume": -0.02, "hydrostatic_bulk_modulus_GPa": 138}, "structure": {"cell": {"a": 5.702, "b": 5.781, "c": 8.249}, "sites": [["Ba", "4i", 0, 0, 0.2481], ["Fe", "2b", 0, 0.5, 0.5], ["W", "2d", 0.5, 0, 0.5], ["O", "4j", 0.5, 0, 0.2664], ["O", "8n", 0.2391, 0.2638, 0]], "relaxed_in": "r²SCAN+U (U = 2.5 eV on Fe and 3 eV on W)", "starting_structure": "a measured one from the Crystallography Open Database"}, "ground_state": {"method": "r²SCAN+U", "program": "dft", "energy_above_hull_meV_per_atom": 0, "band_gap_eV": 1.59, "band_gap_with_spin_orbit_eV": 1.57, "magnetic_order": "antiferromagnetic"}, "notes_on_the_results": {"notes": ["With 2% less and more volume (steps of 0.02 in ln V), and the shape and atoms relaxed, in the same magnetic order, the pressure changes by +2.91 and −2.63 GPa, which is a bulk modulus of 138 GPa. Each 1% of volume changes a by 0.30%, b by 0.29% and c by 0.40%.", "The r²SCAN+U gap changes by −105 meV when squeezed and by +106 meV when stretched, so dE/d ln V is 5.26 eV and dE/dP is −38.0 meV per GPa.", "The gap stays direct, so the least direct gap has nearly the same slope.", "The integral of the spin density's size, which is 0.40 μB per atom, changes by +0.05% when squeezed and by −0.04% when stretched, so d ln m/d ln V is −0.02.", "Its elastic constants didn't settle whether the structure is mechanically stable, and these results are for it with its symmetry kept.", "The remaining notes are on the crystal's structure and ground state.", "The crystal's structure is within 0.1 Å of space group Fm-3m.", "The crystal's relaxation began in space group Fm-3m with 10 atoms in the primitive cell, and didn't keep that symmetry.", "The lowest calculated mixture of competing phases rests on the fitted energy of Fe, with which that metal's compounds are usually off by 0.1 eV for each of its atoms, and seldom by over 0.3. Alloys and other metal-rich compounds of Fe are left out in r²SCAN+U, and one of them might lower the mixture."]}, "run_times": {"this_property": ["r²SCAN+U relaxation in a fixed cell, 7 runs (20 atoms, 160 k-points, spin-polarised): from 85 s (1 step) to 8.7 min (5 steps) on 16 vCPUs, summing to 35 min.", "r²SCAN+U single point with band energies, 3 runs (20 atoms, 160 k-points, spin-polarised): from 31 s (bands at 40 k-points) to 2.4 min (bands at 58 k-points) on 16 vCPUs (AMD EPYC), summing to 3.8 min.", "Together these used 10 vCPU-hours."]}}